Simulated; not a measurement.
{"formula": "YbMgCdP2", "space_group": "P3m1", "property": "a calculation that gave no result", "of": {"calculation": "an absorption spectrum with spin–orbit coupling", "settings": {"gap": "HSE06", "wavelength": 589, "thickness": 500}}, "method": {"name": "an absorption spectrum with spin–orbit coupling, for the crystal as relaxed in r²SCAN", "program": "dft"}, "notes": ["The remaining notes are on the crystal's structure and ground state.", "r²SCAN binds trivalent Yb too weakly, by about 0.6 eV for each Yb atom beyond its usual error, and divalent YbCl₂ by 0.4, in our tests against measurement. It also puts Yb's filled 4f levels too high, which narrows the gap of a compound of divalent Yb or closes it.", "The ground state's two gaps alone don't show whether spin–orbit coupling has inverted the bands.", "With spin–orbit coupling a gap in r²SCAN is usually too narrow, unless the bands are inverted, so it needn't be nearer the real one than the gap without."], "caution": "The crystal's structure or ground state is in some doubt; see the notes after the results.", "structure": {"cell": {"a": 4.239, "c": 6.842}, "sites": [["Yb", "1a", 0, 0, 0], ["Mg", "1b", "1/3", "2/3", 0.3657], ["Cd", "1c", "2/3", "1/3", 0.6389], ["P", "1b", "1/3", "2/3", 0.764], ["P", "1c", "2/3", "1/3", 0.2446]], "relaxed_in": "r²SCAN", "starting_structure": "a calculated one from the Open Quantum Materials Database"}, "ground_state": {"method": "r²SCAN", "program": "dft", "energy_above_hull_meV_per_atom": 0, "magnetic_order": "none"}, "notes_on_the_results": {"notes": ["With spin–orbit coupling r²SCAN's bands have no gap, against 0.11 eV without it, and a metal's spectrum with the coupling hasn't been set up here.", "The remaining notes are on the crystal's structure and ground state.", "In r²SCAN, a gap as narrow as this crystal's is often half the real one, or less."]}, "run_times": {"this_calculation": ["r²SCAN single point (5 atoms, 108 k-points): 6 s on 4 vCPUs (Intel Xeon).", "r²SCAN+SOC single point with band energies (5 atoms, 196 k-points, with a search for the band edges over many further k-points): 14 s on 16 vCPUs (Intel Xeon).", "Together these used 4.1 vCPU-minutes."]}}